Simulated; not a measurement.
{"property": "adsorption energy", "adsorbate": "HfI4", "adsorbate_name": "hafnium tetraiodide", "adsorbate_formula": "HfI4", "surface": "Ru(0001), with a full layer of H in fcc hollows", "series": ["Adsorption of compounds of Hf on Ru(0001), with a full layer of H in fcc hollows, changing the ligands", "Adsorption of the compounds MI4 on Ru(0001), with a full layer of H in fcc hollows, changing the central atom M", "Adsorption of HfI4 on Ru(0001), changing how the surface is ended"], "definition": "The energy of the slab with one adsorbate, less those of the relaxed clean slab and the free adsorbate, so that a negative one means binding. It has no zero-point, thermal or spin–orbit term.", "method": "Plane-wave PAW DFT, with a dipole correction and Gaussian smearing of 0.2 eV, extrapolated to none. r²SCAN+rVV10 relaxed the slabs at a cutoff of 570 eV with a shifted 2×2 mesh, and their energies are single points with a shifted 3×3 mesh. rev-vdW-DF2 and vdW-DF2 each relaxed the lowest structure and its references again, with no search of its own (so a looser form may be lower in it) and with the slab scaled to its own lattice, at 510 eV (570 for vdW-DF2). The free adsorbate is in a box, at Γ with 0.01 eV of smearing. The DFT code's cutoffs are the middle of a smooth edge, and its single points have its search for lower electronic states. The slab's runs have no spin.", "slab": "The slab was cut from the bulk crystal, with 4 atomic layers. The lowest 2 are held at the bulk's places. Its cell has 64 Ru and 16 H, and one adsorbate on one side, which is 0.99 per nm².", "search": "The learned potential PET-MAD with D3 and another learned potential proposed poses from 208 starts and 48 further moves. DFT took a few steps in 10 trials, and went on to relax 5. The search was for the whole molecule, and didn't look for its reactions, whose products may lie much lower. Starts were put in contact, so a barrier may lie between the gas and a structure here.", "known_errors": "This sort of face wasn't checked against measurements. On others r²SCAN+rVV10 mostly bound small adsorbates too strongly, with mean errors of 23% for atoms, radicals and CO on bare metals, 31% for other molecules there and 41% on bare conducting compounds. Against the RPA on its own structures, on Cu, Ru, Mo and TiN, r²SCAN+rVV10 bound molecules more strongly by 0.42 eV on average (44%, in 38 cases), and atoms and radicals by 0.45 eV (12%, in 17). rev-vdW-DF2 did so by 21% and 13%. In 70 random cases, two searches that were at least as thorough as this one differed by over 0.05 eV in five (by up to 1.2 eV, or about 50%), and in a sixth only one of them found a minimum with the molecule whole. So a lower structure is missed in a few per cent or more. In 25 cases, 1.3 to 2 times the area moved the energy by 0.02 eV on average (1%), and 0.19 at most. On ten metallic faces two more held layers moved CO's and O's energies by 0.06 eV on average (2%), and by 0.13 at most.", "adsorption_energy_eV": {"r²SCAN+rVV10": -0.71, "rev-vdW-DF2": -0.59, "vdW-DF2": -0.56}, "agreement": "The 3 functionals agree on the sign. They span 0.15 eV, or 21% of r²SCAN+rVV10's value.", "log10_of_the_desorption_rate_per_s": {"about": "Only an estimate, which takes the binding energy for the barrier. Its prefactor of 1e16 per second is assumed, and could be off by two or three powers of ten. Each 0.1 eV of error in the energy is about another, and r²SCAN+rVV10 mostly binds too strongly, so the true rate is probably higher, and may lie outside the range. A reaction may come first.", "150 °C": {"r²SCAN+rVV10": 8, "range_over_the_functionals": [8, 9]}, "300 °C": {"r²SCAN+rVV10": 10, "range_over_the_functionals": [10, 11]}}, "in_r²SCAN+rVV10": {"geometry": {"about": "A bond here is a distance within 0.4 Å of the sum of two covalent radii, or 0.3 Å with H.", "binding": "No atom of it is within bonding distance of the surface, and it has no ordinary hydrogen bond.", "pair_that_comes_nearest_to_a_bond_ang": {"adsorbate I to surface Ru": 4.07}, "height_of_its_lowest_I_over_the_outermost_Ru_ang": 4.06, "its_most_changed_bonds_free_and_adsorbed_ang": {"Hf–I": [[2.661, 2.666], [2.661, 2.666], [2.661, 2.666], [2.661, 2.66]]}, "largest_move_in_the_slab_but_for_H_ang": {"Ru": 0.0}, "shortest_distance_to_its_periodic_images_ang": 7.26}, "parts_of_the_energy_eV": {"straining_the_slab": 0.0, "straining_the_adsorbate": 0.0, "joining_the_two_in_those_shapes": -0.71}, "rVV10's_term_within_the_whole_eV": -0.58, "bader_charges_e": {"net_on_the_adsorbate's_atoms": 0.03}, "dipole_of_the_free_adsorbate_debye": 0.01, "work_function_clean_and_covered_eV": [5.08, 4.96], "d_band_centre_of_the_clean_site_from_the_fermi_level_eV": {"Ru": -1.82}, "vibrations": {"about": "Harmonic and unscaled. The slab is fixed. Modes against the surface are rough, and those under 100 cm⁻¹ aren't listed.", "free_per_cm": [218, 217, 217, 166], "adsorbed_per_cm": [218, 212, 212, 164], "change_of_zero_point_energy_on_adsorption_eV": 0.0}, "other_relaxed_structures": [{"binding": "Its Hf is bonded to 3 H and 1 Ru of the surface; 1 of its I is bonded to 1 Ru of the surface.", "closest_bonds": ["adsorbate Hf (which had bonds to 4 I) to surface Ru (which had 3 H among its neighbours), 2.75 Å", "adsorbate Hf (which had bonds to 4 I) to surface H (which had bonds to 3 Ru), 2.32 Å"], "energy_from_the_same_zero_eV": -0.48}], "structure": {"about": "In Å, from the slab's nearest atom, with z along the outward normal.", "cell_ang": [[10.788, 0.0, 0.0], [-5.394, 9.343, 0.0], [0.0, 0.0, 28.0]], "adsorbate": ["Hf -0.01 -1.56 3.90", "I -1.22 -3.77 3.04", "I 2.51 -1.50 3.03", "I -1.33 0.60 3.03", "I -0.01 -1.55 6.56"], "nearest_atoms_of_the_slab": ["H 0.00 0.00 0.00", "H 1.31 -2.33 0.00", "H -1.36 -2.30 0.00", "H -0.01 -4.67 0.00", "H -2.73 0.01 0.00", "H 2.68 0.03 0.00", "H 4.04 -2.33 0.00", "H -2.73 -4.67 0.00", "H -1.37 2.36 0.00", "Ru 2.68 -1.54 -1.03"]}}, "as_the_other_functionals_relaxed_it": {"rev-vdW-DF2": {"lattice_longer_by_percent": 0.5, "distance_from_its_I_to_Ru_ang": 4.12}, "vdW-DF2": {"lattice_longer_by_percent": 3.6, "distance_from_its_I_to_Ru_ang": 4.31}}, "orbital_levels_from_the_vacuum_eV": {"about": "An empty level within 1.2 eV of the vacuum is left out.", "r²SCAN+rVV10": {"free_adsorbate": {"highest_filled": -7.1, "lowest_empty": -3.16}}}, "runs_below": "They are those on the slab with its adsorbate, and any that ran out of memory. The references' had like inputs, and are left out with their warnings. The first steps were stopped after six on purpose, which the DFT code can call a failure.", "run_times": ["relaxations with a learned potential, and not DFT (85 atoms): 15 s on one shared H100.", "search for poses with the learned potential PET-MAD-S 1.6.0 and D3 (85 atoms): 955 s on 16 vCPUs (AMD EPYC).", "r²SCAN+rVV10 first steps from several poses in the DFT code, 3 runs (85 atoms): 378 to 1,271 s each on 8 vCPUs (AMD EPYC).", "r²SCAN+rVV10 relaxation, 2 runs (85 atoms): 74 to 304 s each on 8 vCPUs (AMD EPYC, Intel Xeon).", "r²SCAN+rVV10 forces at displaced structures, for vibrations, in the DFT code (85 atoms): 2,069 s on 8 vCPUs (AMD EPYC).", "run in the DFT code that needed more memory: 1,208 s on 8 vCPUs (Intel Xeon).", "r²SCAN+rVV10 single point (85 atoms): 323 s on 16 vCPUs (AMD EPYC).", "r²SCAN+rVV10 single point, 4 runs (85 atoms): 534 to 1,309 s each on 8 vCPUs (Intel Xeon).", "rev-vdW-DF2 relaxation (85 atoms): 192 s on 8 vCPUs (Intel Xeon).", "rev-vdW-DF2 single point (85 atoms): 94 s on 8 vCPUs (AMD EPYC).", "vdW-DF2 relaxation (85 atoms): 121 s on 8 vCPUs (AMD EPYC).", "vdW-DF2 single point (85 atoms): 125 s on 8 vCPUs (AMD EPYC)."]}